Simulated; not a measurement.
{"formula": "RbCeBr3", "space_group": "Pnma", "property": "effective masses", "method": {"name": "r²SCAN+U without spin–orbit coupling or phonons, as the bare bands' conductivity masses, averaged over each edge's carriers at 300 K", "program": "The DFT code and BoltzTraP2 26.3.1"}, "notes": ["A carrier's mass is the harmonic mean over directions.", "The distance to the next band is the least at one k-point, among the states within 0.1 eV of the edge.", "A density-of-states mass is that of one band with both spins which would hold as many carriers.", "The moments are held in their order, which a real crystal may have lost at 300 K. Another order, even of nearly the same energy, can halve or double a heavy mass.", "Values are capped at 50 mₑ. A heavier mass is only rough, and the interpolation's noise can make it far too light.", "These masses can depend strongly on the U, and with the same U two codes differed by a quarter in one of our tests. Real carriers in such a crystal may hop as small polarons, which are left out.", "The remaining notes are on the crystal's structure and ground state.", "In our tests on UO₂, CeO₂ and CeF₃, the gap in r²SCAN+U was about 1 to 3 eV too narrow (against the measured gaps in Chen and Kaltsoyannis, J. Phys. Chem. C 126, 11426, 2022; Lukens et al., Chemical Science, 2023; and Itoh et al., Journal of Luminescence, 2009).", "r²SCAN+U can choose the wrong magnetic order, or give one to a crystal that really has none."], "caution": "Some of these results are doubtful; see the notes after them.", "structure": {"cell": {"a": 9.731, "b": 4.212, "c": 16.911}, "sites": [["Rb", "4c", 0.0724, 0.25, 0.1761], ["Ce", "4c", 0.3626, 0.25, 0.9527], ["Br", "4c", 0.2179, 0.25, 0.7978], ["Br", "4c", 0.3391, 0.25, 0.51], ["Br", "4c", 0.4519, 0.25, 0.1271]], "relaxed_in": "r²SCAN+U (U = 1 eV on Ce)", "starting_structure": "a calculated one from the Alexandria database"}, "values": {"electron_mass_mₑ": 10, "electron_masses_by_direction_mₑ": {"along b": 3.5, "along a": "over 50", "along c": "over 50"}, "electron_density_of_states_mass_mₑ": 6.6, "effective_density_of_conduction_states_at_300_K_per_cm3": 4.3e+20, "conduction_bottom_at": "Γ", "distance_to_the_next_conduction_band_of_its_spin_eV": 0.0, "distance_to_the_conduction_bottom_of_the_other_spin_eV": 0.12, "hole_mass_mₑ": 4.4, "hole_masses_by_direction_mₑ": {"along c": 3.5, "along b": 4.0, "along a": 6.5}, "hole_density_of_states_mass_mₑ": 2.2, "effective_density_of_valence_states_at_300_K_per_cm3": 8.3e+19, "valence_top_at": "Γ", "distance_to_the_next_valence_band_of_its_spin_eV": 0.0, "distance_to_the_valence_top_of_the_other_spin_eV": "over 3"}, "ground_state": {"method": "r²SCAN+U", "program": "dft", "energy_above_hull_meV_per_atom": 10, "magnetic_order": "ferromagnetic", "kind_of_order_is_decided_in_this_method": false}, "notes_on_the_results": {"notes": ["Electrons, whose edge lies at Γ: 3.52 mₑ along b, 64 along a and 680 along c, with a harmonic mean of 9.96. Their density-of-states mass, that of one band with both spins which would hold as many carriers as all their valleys do, is 6.62 mₑ. At the edge's own wavevector, the next band of its spin lies 0.01 eV higher. Among the states within 0.1 eV of the edge, that vertical distance falls to zero. The other spin's edge lies about 0.12 eV higher.", "Holes, whose edge lies at Γ: 3.54 mₑ along c, 4.01 along b and 6.52 along a, with a harmonic mean of 4.38. Their density-of-states mass, that of one band with both spins which would hold as many carriers as all their valleys do, is 2.23 mₑ. At the edge's own wavevector, the next band of its spin lies 0.14 eV lower. Among the states within 0.1 eV of the edge, that vertical distance falls to zero. The other spin's edge lies about 3.31 eV lower.", "HSE06 puts a band edge in another valley, so the masses may differ from these.", "HSE06 puts the conduction bottom in the other spin, so the electrons' masses may differ from these.", "The gap of these bands, 0.52 eV, is well under HSE06's, 1.14, so their edges may be other states than the real ones, or have other shapes.", "The conduction band may be cerium's 4f, which r²SCAN misplaces.", "The remaining notes are on the crystal's structure and ground state.", "The lowest calculated mixture of competing phases rests on the fitted energy of Ce, with which that metal's compounds are usually off by 0.1 eV for each of its atoms, and seldom by over 0.3. Alloys and other metal-rich compounds of Ce are left out in r²SCAN+U, and one of them might lower the mixture.", "The magnetic order is undecided, since the lowest states are too close to rank with confidence.", "The gap depends on the order: in r²SCAN+U and on the same k-points, another state, with opposed spins and no net moment, has a gap that is 0.06 eV wider."], "on_the_method": {"known_error": "We have no test on magnets or on bands as narrow as its electrons' and holes', whose masses depend strongly on the functional and the U, and whose real carriers often hop as small polarons."}}, "run_times": {"this_property": ["r²SCAN+U single point with band energies, 6 runs (20 atoms, 72 k-points, spin-polarised): from 3.5 min (bands at 24 k-points) to 9.5 min (bands at 320 k-points) on 16 vCPUs (Intel Xeon), summing to 34 min.", "BoltzTraP2, band interpolation and Boltzmann transport (20 atoms, 20 bands, 257 irreducible k-points): 13 s on 4 vCPUs (AMD EPYC).", "Together these used 9.1 vCPU-hours."]}}